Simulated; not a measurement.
{"material": "amorphous Ga₀.₉Hf₀.₁O₁.₅₅ on Ge₇Sn", "family": "amorphous insulators on silicon, germanium and other cubic channels", "design": {"channel": "Ge7Sn", "host": "Ga", "guest": "Hf", "share": 0.1, "nitrogen": 0}, "what": "one periodic stack of amorphous Ga₀.₉Hf₀.₁O₁.₅₅ and Ge₇Sn(001), with two interfaces", "formula": "Ga54Hf6Sn12Ge76O109", "method": "A stack is periodic, with two abrupt interfaces on Ge₇Sn(001), and has no native oxide, interlayer, hydrogen or fixed charge. The insulator has just enough extra anions to take the electrons of the faces' cut bonds. The channel is an unstrained, ordered cell of eight atoms, and not a random alloy. The insulator was melted and quenched between the faces by the learned potential PET-MAD, with every mass set to 25 u, under restraints that keep the channel whole, its back bonds free of anions, the anions apart and the film unpolarised. Then r²SCAN relaxed it for up to about eight steps at one k-point, with the channel's inner planes held, and lined up the two sides by the potentials at their atoms. The insulator's edges are medians over 6 cells of the glass alone, which PET-MAD quenched and r²SCAN relaxed. They are from PBE0 with 1/ε∞ of exact exchange, in one snapshot of PET-MAD's zero-point and 300 K vibrations. The channel's edges are HSE06's at r²SCAN's lattice, with the valence edge raised as spin–orbit coupling raises r²SCAN's. The code is our DFT code, but for the channel's lattice and spin–orbit shift and the glass's ε∞, which are VASP's.", "check_against_measurements": {"summary": "This method failed its check, against internal photoemission from one group on 12 channels and photoemission from seven groups on silicon. Between channels, a change in the insulator's conduction edge over the channel's valence edge was 0.68 eV off (root mean square), where 0.5 was allowed and predicting no change gives 0.70. A change of insulator was 0.69 eV off for electrons, against 0.64, and 0.87 for holes, against 0.92. Without silica, both were about twice as far off as predicting no change. Against internal photoemission, the conduction edges of insulators other than silica lay 0.5 eV too low on silicon, on average, and 0.5 eV too high on germanium. Barriers for holes were 0.7 eV too high on average, and Al₂O₃'s and HfO₂'s on silicon 0.9 to 2.3 eV too high. Nine of the alloy channels weren't compared, SiGe among them. The channel's gap, which the barrier for electrons subtracts, is unchecked, as are the density, the permittivity and the bonds.", "properties": {}}, "caveats": ["The potential feels no long-range field, and it sets where the ions near the interface end up, and so the interface's dipole. Melting eight pairs again in r²SCAN moved their mean barriers by up to 0.7 eV, and the standard errors leave that out.", "A stack has a gap if r²SCAN gives it over 0.3 eV at its one k-point. The others are averaged in, and the mean is unsound if they are the majority.", "By our own rule, a cell is partly crystallised if its cations' strongest Bragg peak is over half a perfect crystal's. Glassy ones have 0.15 to 0.4 of it, and some lie between.", "The hybrid's gaps of these glasses can miss those of real films by about 2 eV either way. Silica's is 9.9 eV against a measured 8.9 (Afanas'ev and Stesmans, 2000)."], "caution": "Some of these results are doubtful; see the notes after them.", "this_stack": {"electron_barrier_ev": 0.18, "hole_barrier_ev": 4.672, "r2scan_gap_at_one_k_point_ev": 0.094}, "mean_of_all_stacks": {"electron_barrier_ev": 0.697, "hole_barrier_ev": 4.155, "percent_with_a_gap": 60.0}, "partly_crystallised": false, "strongest_bragg_peak_of_the_cations": 0.294, "mean_atom_of_the_channel_faces": {"bonds_to_insulator_anions": 2.25, "bonds_to_insulator_cations": 0.0, "bonds_along_the_face": 0.0, "share_with_under_four_bonds": 0.0}, "largest_force_left_ev_angstrom": 0.252, "quench_ps": 14.7, "structure_from_learned_potential": {"lattice_angstrom": [[11.592, 0.0, 0.0], [0.0, 11.592, 0.0], [0.0, 0.0, 32.342]], "sites_fractional": [["Ge", 0.0535, 0.9938, 0.454], ["Ge", 0.2291, 0.2325, 0.4578], ["Ge", 0.9634, 0.4152, 0.48], ["Ge", 0.2782, 0.7457, 0.4565], ["Ge", 0.4919, 0.9531, 0.4458], ["Ge", 0.7493, 0.259, 0.4473], ["Ge", 0.5317, 0.5112, 0.4495], ["Ge", 0.7419, 0.7129, 0.454], ["Ge", 0.1014, 0.3729, 0.4132], ["Sn", 0.3861, 0.1305, 0.4097], ["Ge", 0.1512, 0.8651, 0.4032], ["Sn", 0.3766, 0.6112, 0.4023], ["Ge", 0.6346, 0.3802, 0.4012], ["Sn", 0.885, 0.1066, 0.4115], ["Ge", 0.6346, 0.8505, 0.4024], ["Sn", 0.9089, 0.6016, 0.4115], ["Ge", 0.9968, 0.2462, 0.3613], ["Ge", 0.254, 0.0038, 0.3594], ["Ge", 0.0069, 0.7558, 0.361], ["Ge", 0.2326, 0.4866, 0.3613], ["Ge", 0.5075, 0.2576, 0.3594], ["Ge", 0.7472, 0.9936, 0.3608], ["Ge", 0.5004, 0.7478, 0.3568], ["Ge", 0.7575, 0.5066, 0.3592], ["Ge", 0.125, 0.125, 0.3151], ["Ge", 0.375, 0.375, 0.3151], ["Ge", 0.125, 0.625, 0.3151], ["Ge", 0.375, 0.875, 0.3151], ["Ge", 0.625, 0.125, 0.3151], ["Ge", 0.875, 0.375, 0.3151], ["Ge", 0.625, 0.625, 0.3151], ["Ge", 0.875, 0.875, 0.3151], ["Ge", 0.0041, 0.9959, 0.2718], ["Ge", 0.2459, 0.2541, 0.2718], ["Ge", 0.0041, 0.4959, 0.2718], ["Ge", 0.2459, 0.7541, 0.2718], ["Ge", 0.5041, 0.9959, 0.2718], ["Ge", 0.7459, 0.2541, 0.2718], ["Ge", 0.5041, 0.4959, 0.2718], ["Ge", 0.7459, 0.7541, 0.2718], ["Ge", 0.125, 0.375, 0.2255], ["Sn", 0.375, 0.125, 0.2255], ["Ge", 0.125, 0.875, 0.2255], ["Sn", 0.375, 0.625, 0.2255], ["Ge", 0.625, 0.375, 0.2255], ["Sn", 0.875, 0.125, 0.2255], ["Ge", 0.625, 0.875, 0.2255], ["Sn", 0.875, 0.625, 0.2255], ["Ge", 0.0041, 0.2541, 0.1792], ["Ge", 0.2459, 0.9959, 0.1792], ["Ge", 0.0041, 0.7541, 0.1792], ["Ge", 0.2459, 0.4959, 0.1792], ["Ge", 0.5041, 0.2541, 0.1792], ["Ge", 0.7459, 0.9959, 0.1792], ["Ge", 0.5041, 0.7541, 0.1792], ["Ge", 0.7459, 0.4959, 0.1792], ["Ge", 0.125, 0.125, 0.1359], ["Ge", 0.375, 0.375, 0.1359], ["Ge", 0.125, 0.625, 0.1359], ["Ge", 0.375, 0.875, 0.1359], ["Ge", 0.625, 0.125, 0.1359], ["Ge", 0.875, 0.375, 0.1359], ["Ge", 0.625, 0.625, 0.1359], ["Ge", 0.875, 0.875, 0.1359], ["Ge", 0.0016, 0.0023, 0.0925], ["Ge", 0.2529, 0.2507, 0.0895], ["Ge", 0.0056, 0.4975, 0.092], ["Ge", 0.2562, 0.7452, 0.0927], ["Ge", 0.4974, 0.0027, 0.0899], ["Ge", 0.7513, 0.2475, 0.0894], ["Ge", 0.5013, 0.5036, 0.0886], ["Ge", 0.7483, 0.7497, 0.0921], ["Ge", 0.1325, 0.3815, 0.0465], ["Sn", 0.377, 0.1277, 0.0347], ["Ge", 0.138, 0.8811, 0.0544], ["Sn", 0.3832, 0.6392, 0.0356], ["Ge", 0.6339, 0.3789, 0.0449], ["Sn", 0.8811, 0.1202, 0.0382], ["Ge", 0.626, 0.8765, 0.049], ["Sn", 0.8805, 0.6246, 0.0437], ["Ge", 0.0128, 0.2736, 0.9964], ["Ge", 0.2258, 0.9887, 0.9943], ["Ge", 0.0221, 0.7688, 0.0076], ["Ge", 0.263, 0.4778, 0.9928], ["Ge", 0.5019, 0.2915, 0.9915], ["Ge", 0.7794, 0.938, 0.9948], ["Ge", 0.5518, 0.7577, 0.988], ["Ge", 0.7889, 0.4632, 0.9977], ["O", 0.1825, 0.8777, 0.6257], ["Ga", 0.3149, 0.4674, 0.8985], ["Ga", 0.4594, 0.8077, 0.5194], ["Ga", 0.9748, 0.9592, 0.7139], ["O", 0.6954, 0.8171, 0.9667], ["O", 0.7119, 0.8906, 0.6508], ["Ga", 0.1604, 0.7503, 0.9164], ["O", 0.3666, 0.6831, 0.5034], ["O", 0.9361, 0.8609, 0.5809], ["Ga", 0.2898, 0.2214, 0.8458], ["O", 0.369, 0.2317, 0.7324], ["O", 0.2135, 0.5033, 0.5224], ["Ga", 0.0636, 0.7853, 0.6031], ["Ga", 0.9286, 0.1195, 0.6323], ["O", 0.6907, 0.7699, 0.8052], ["O", 0.0249, 0.3181, 0.5162], ["O", 0.0504, 0.8346, 0.7338], ["Ga", 0.6508, 0.6087, 0.8417], ["O", 0.3313, 0.2994, 0.6444], ["Hf", 0.7204, 0.5686, 0.6469], ["O", 0.2171, 0.1244, 0.6577], ["O", 0.1236, 0.3911, 0.6865], ["O", 0.5907, 0.2463, 0.7567], ["Hf", 0.4682, 0.4097, 0.6288], ["O", 0.9984, 0.2527, 0.6494], ["Ga", 0.1999, 0.5261, 0.6984], ["Ga", 0.6794, 0.0455, 0.9069], ["Hf", 0.3759, 0.594, 0.7929], ["Ga", 0.3116, 0.3522, 0.761], ["Ga", 0.262, 0.7852, 0.6642], ["O", 0.3695, 0.1144, 0.8121], ["O", 0.1621, 0.4006, 0.5975], ["O", 0.1238, 0.7301, 0.9698], ["O", 0.983, 0.7585, 0.8211], ["O", 0.8192, 0.0596, 0.5369], ["O", 0.3019, 0.9446, 0.9499], ["Ga", 0.906, 0.2017, 0.8736], ["O", 0.5969, 0.8186, 0.7256], ["O", 0.3607, 0.5831, 0.5843], ["O", 0.8476, 0.6506, 0.7654], ["Hf", 0.6744, 0.6583, 0.7444], ["O", 0.2095, 0.2986, 0.8021], ["O", 0.7944, 0.1687, 0.7808], ["O", 0.5914, 0.033, 0.7983], ["Ga", 0.9277, 0.6877, 0.8696], ["O", 0.4421, 0.5521, 0.9146], ["Ga", 0.4444, 0.8695, 0.7343], ["O", 0.9629, 0.3855, 0.7518], ["Ga", 0.4377, 0.9547, 0.9228], ["Ga", 0.4526, 0.003, 0.5828], ["O", 0.145, 0.1103, 0.4689], ["Ga", 0.7154, 0.7976, 0.9102], ["O", 0.7815, 0.6925, 0.6912], ["O", 0.3699, 0.3676, 0.9883], ["O", 0.4023, 0.8524, 0.5721], ["Ga", 0.9533, 0.3629, 0.6914], ["O", 0.7757, 0.7741, 0.5042], ["Ga", 0.7015, 0.2789, 0.648], ["O", 0.0698, 0.6383, 0.8861], ["O", 0.8326, 0.9044, 0.741], ["O", 0.5383, 0.0764, 0.9273], ["O", 0.5598, 0.7104, 0.5525], ["O", 0.0032, 0.1, 0.7357], ["O", 0.2792, 0.5156, 0.8452], ["O", 0.9814, 0.0841, 0.8991], ["O", 0.6241, 0.6226, 0.4701], ["O", 0.5412, 0.2672, 0.6595], ["O", 0.4387, 0.0274, 0.722], ["O", 0.654, 0.5224, 0.79], ["Ga", 0.2096, 0.5573, 0.6025], ["O", 0.1427, 0.7283, 0.48], ["Ga", 0.9403, 0.102, 0.7859], ["Ga", 0.379, 0.2229, 0.5516], ["Ga", 0.1253, 0.1286, 0.9224], ["O", 0.9732, 0.7496, 0.6488], ["O", 0.927, 0.9788, 0.6598], ["Ga", 0.6796, 0.1488, 0.8197], ["Ga", 0.1554, 0.3627, 0.5408], ["O", 0.9045, 0.3516, 0.8836], ["O", 0.4324, 0.423, 0.7906], ["O", 0.796, 0.0082, 0.9437], ["O", 0.6353, 0.4579, 0.8774], ["Ga", 0.9678, 0.5457, 0.7665], ["O", 0.7542, 0.5072, 0.9448], ["Ga", 0.3733, 0.5355, 0.5269], ["Ga", 0.9545, 0.9928, 0.5467], ["O", 0.8979, 0.3672, 0.9806], ["O", 0.5811, 0.6076, 0.9848], ["O", 0.6704, 0.4147, 0.6224], ["Ga", 0.0526, 0.9024, 0.8398], ["Ga", 0.1662, 0.2886, 0.6452], ["Ga", 0.6525, 0.0304, 0.6316], ["O", 0.4888, 0.0461, 0.6378], ["Hf", 0.3957, 0.1599, 0.6742], ["O", 0.2232, 0.6894, 0.7953], ["O", 0.5863, 0.2724, 0.8351], ["O", 0.818, 0.3717, 0.477], ["O", 0.3692, 0.5006, 0.6729], ["Ga", 0.5363, 0.3268, 0.8862], ["O", 0.037, 0.0768, 0.5896], ["Ga", 0.9554, 0.9415, 0.9281], ["Ga", 0.847, 0.8352, 0.6295], ["O", 0.0824, 0.8827, 0.8951], ["Ga", 0.5822, 0.3787, 0.7903], ["O", 0.4678, 0.6543, 0.7438], ["O", 0.794, 0.2937, 0.6949], ["Ga", 0.707, 0.92, 0.7074], ["Ga", 0.0539, 0.343, 0.7993], ["Ga", 0.3346, 0.9597, 0.8264], ["Ga", 0.18, 0.8141, 0.7626], ["Ga", 0.5933, 0.5341, 0.9336], ["Hf", 0.6563, 0.0609, 0.5243], ["Ga", 0.939, 0.645, 0.6886], ["O", 0.435, 0.9112, 0.8668], ["O", 0.9937, 0.2114, 0.8236], ["O", 0.9664, 0.55, 0.5059], ["O", 0.226, 0.1163, 0.8798], ["O", 0.8142, 0.5843, 0.8583], ["O", 0.4826, 0.8015, 0.9391], ["O", 0.6266, 0.6746, 0.8961], ["Ga", 0.4699, 0.6168, 0.6863], ["Ga", 0.1842, 0.0396, 0.6105], ["Ga", 0.7253, 0.1919, 0.7303], ["O", 0.285, 0.7272, 0.8852], ["O", 0.4319, 0.8678, 0.7914], ["Ga", 0.1513, 0.604, 0.8387], ["O", 0.1862, 0.9232, 0.808], ["Ga", 0.44, 0.7031, 0.8917], ["O", 0.057, 0.6004, 0.7228], ["O", 0.3763, 0.3226, 0.88], ["O", 0.0968, 0.0248, 0.9659], ["Ga", 0.7149, 0.7251, 0.5512], ["O", 0.3723, 0.8721, 0.471], ["O", 0.4888, 0.6578, 0.8357], ["O", 0.7654, 0.1493, 0.6226], ["O", 0.6645, 0.9124, 0.8742], ["O", 0.4679, 0.4513, 0.4943], ["O", 0.6213, 0.5459, 0.7007], ["O", 0.0304, 0.9364, 0.5033], ["O", 0.6224, 0.9699, 0.5788], ["O", 0.2157, 0.4889, 0.941], ["O", 0.5024, 0.1285, 0.5465], ["O", 0.7545, 0.1432, 0.87], ["O", 0.5671, 0.341, 0.9423], ["Ga", 0.461, 0.7107, 0.6], ["O", 0.7694, 0.6928, 0.6027], ["O", 0.8714, 0.8048, 0.9022], ["O", 0.5639, 0.9291, 0.4969], ["Ga", 0.5735, 0.8859, 0.8249], ["O", 0.4168, 0.7546, 0.6554], ["O", 0.8846, 0.5, 0.6679], ["Ga", 0.7971, 0.4539, 0.8924], ["O", 0.9225, 0.8705, 0.9815], ["O", 0.6571, 0.1801, 0.4804], ["O", 0.0431, 0.5013, 0.8141], ["Ga", 0.8575, 0.8135, 0.7883], ["O", 0.4235, 0.3619, 0.5729], ["O", 0.262, 0.4986, 0.7498], ["O", 0.1138, 0.661, 0.5737], ["O", 0.1921, 0.6376, 0.6543], ["O", 0.676, 0.0725, 0.698], ["Ga", 0.1015, 0.622, 0.5168], ["O", 0.098, 0.2605, 0.9514], ["O", 0.5476, 0.5943, 0.63], ["O", 0.3076, 0.0883, 0.5786], ["O", 0.923, 0.9664, 0.8155], ["O", 0.2648, 0.2662, 0.5145], ["Ga", 0.4704, 0.1256, 0.7662], ["O", 0.2909, 0.8231, 0.7195]]}, "structure_after_r2scan": {"lattice_angstrom": [[11.592, 0.0, 0.0], [0.0, 11.592, 0.0], [0.0, 0.0, 32.342]], "sites_fractional": [["Ge", 0.0429, 0.0016, 0.4526], ["Ge", 0.2196, 0.2434, 0.4568], ["Ge", 0.9503, 0.3876, 0.4844], ["Ge", 0.2611, 0.7447, 0.4525], ["Ge", 0.4864, 0.9446, 0.4452], ["Ge", 0.7393, 0.2493, 0.4483], ["Ge", 0.5239, 0.5031, 0.4507], ["Ge", 0.7435, 0.696, 0.4554], ["Ge", 0.0714, 0.3904, 0.4158], ["Sn", 0.383, 0.1311, 0.4108], ["Ge", 0.1422, 0.8695, 0.4038], ["Sn", 0.3719, 0.6056, 0.4033], ["Ge", 0.6307, 0.3744, 0.4024], ["Sn", 0.8778, 0.1084, 0.4096], ["Ge", 0.636, 0.8429, 0.4034], ["Sn", 0.9168, 0.5926, 0.4074], ["Ge", 0.9967, 0.249, 0.3615], ["Ge", 0.2521, 0.0024, 0.3598], ["Ge", 0.0053, 0.7561, 0.3598], ["Ge", 0.2279, 0.48, 0.3608], ["Ge", 0.505, 0.2555, 0.3587], ["Ge", 0.7431, 0.9892, 0.3602], ["Ge", 0.4977, 0.7439, 0.3578], ["Ge", 0.7531, 0.5029, 0.3592], ["Ge", 0.125, 0.125, 0.3151], ["Ge", 0.375, 0.375, 0.3151], ["Ge", 0.125, 0.625, 0.3151], ["Ge", 0.375, 0.875, 0.3151], ["Ge", 0.625, 0.125, 0.3151], ["Ge", 0.875, 0.375, 0.3151], ["Ge", 0.625, 0.625, 0.3151], ["Ge", 0.875, 0.875, 0.3151], ["Ge", 0.0041, 0.9959, 0.2718], ["Ge", 0.2459, 0.2541, 0.2718], ["Ge", 0.0041, 0.4959, 0.2718], ["Ge", 0.2459, 0.7541, 0.2718], ["Ge", 0.5041, 0.9959, 0.2718], ["Ge", 0.7459, 0.2541, 0.2718], ["Ge", 0.5041, 0.4959, 0.2718], ["Ge", 0.7459, 0.7541, 0.2718], ["Ge", 0.125, 0.375, 0.2255], ["Sn", 0.375, 0.125, 0.2255], ["Ge", 0.125, 0.875, 0.2255], ["Sn", 0.375, 0.625, 0.2255], ["Ge", 0.625, 0.375, 0.2255], ["Sn", 0.875, 0.125, 0.2255], ["Ge", 0.625, 0.875, 0.2255], ["Sn", 0.875, 0.625, 0.2255], ["Ge", 0.0041, 0.2541, 0.1792], ["Ge", 0.2459, 0.9959, 0.1792], ["Ge", 0.0041, 0.7541, 0.1792], ["Ge", 0.2459, 0.4959, 0.1792], ["Ge", 0.5041, 0.2541, 0.1792], ["Ge", 0.7459, 0.9959, 0.1792], ["Ge", 0.5041, 0.7541, 0.1792], ["Ge", 0.7459, 0.4959, 0.1792], ["Ge", 0.125, 0.125, 0.1359], ["Ge", 0.375, 0.375, 0.1359], ["Ge", 0.125, 0.625, 0.1359], ["Ge", 0.375, 0.875, 0.1359], ["Ge", 0.625, 0.125, 0.1359], ["Ge", 0.875, 0.375, 0.1359], ["Ge", 0.625, 0.625, 0.1359], ["Ge", 0.875, 0.875, 0.1359], ["Ge", 0.9957, 0.0083, 0.0932], ["Ge", 0.2494, 0.2516, 0.0896], ["Ge", 0.0052, 0.4972, 0.0917], ["Ge", 0.2499, 0.749, 0.0933], ["Ge", 0.4968, 0.0036, 0.0908], ["Ge", 0.7472, 0.2492, 0.089], ["Ge", 0.4967, 0.5065, 0.0884], ["Ge", 0.7459, 0.7507, 0.0933], ["Ge", 0.1269, 0.3769, 0.0454], ["Sn", 0.3734, 0.1272, 0.0354], ["Ge", 0.128, 0.884, 0.0562], ["Sn", 0.3685, 0.6389, 0.0364], ["Ge", 0.6244, 0.3787, 0.0446], ["Sn", 0.8729, 0.1204, 0.0371], ["Ge", 0.619, 0.8718, 0.0509], ["Sn", 0.8725, 0.6235, 0.044], ["Ge", 0.9976, 0.2769, 0.9965], ["Ge", 0.218, 0.9882, 0.9982], ["Ge", 0.0064, 0.7758, 0.0108], ["Ge", 0.2578, 0.4751, 0.9942], ["Ge", 0.4914, 0.2894, 0.9918], ["Ge", 0.761, 0.9411, 0.9976], ["Ge", 0.5309, 0.7539, 0.9929], ["Ge", 0.7739, 0.4666, 0.9984], ["O", 0.1648, 0.8727, 0.6248], ["Ga", 0.3018, 0.4642, 0.9021], ["Ga", 0.4431, 0.8029, 0.5188], ["Ga", 0.9519, 0.9657, 0.7144], ["O", 0.6724, 0.8235, 0.9671], ["O", 0.6978, 0.8868, 0.6532], ["Ga", 0.1355, 0.7477, 0.9216], ["O", 0.3528, 0.6795, 0.5028], ["O", 0.9189, 0.8591, 0.5811], ["Ga", 0.2743, 0.2183, 0.8497], ["O", 0.35, 0.2191, 0.7363], ["O", 0.2002, 0.4962, 0.5251], ["Ga", 0.0463, 0.7801, 0.6016], ["Ga", 0.913, 0.1177, 0.6319], ["O", 0.6484, 0.7538, 0.8074], ["O", 0.0064, 0.3056, 0.5266], ["O", 0.0208, 0.8428, 0.7442], ["Ga", 0.6263, 0.6122, 0.8421], ["O", 0.3158, 0.2959, 0.6514], ["Hf", 0.6989, 0.5699, 0.6508], ["O", 0.2022, 0.1186, 0.6585], ["O", 0.1044, 0.3903, 0.6877], ["O", 0.5725, 0.2409, 0.7592], ["Hf", 0.4516, 0.4034, 0.6333], ["O", 0.9834, 0.2465, 0.6522], ["Ga", 0.1886, 0.5208, 0.6991], ["Ga", 0.6545, 0.047, 0.9099], ["Hf", 0.349, 0.5852, 0.7949], ["Ga", 0.2919, 0.342, 0.7638], ["Ga", 0.2405, 0.7813, 0.6648], ["O", 0.3563, 0.1107, 0.817], ["O", 0.153, 0.394, 0.6001], ["O", 0.1068, 0.7252, 0.9745], ["O", 0.981, 0.7598, 0.8261], ["O", 0.8031, 0.0547, 0.5388], ["O", 0.2776, 0.9286, 0.9524], ["Ga", 0.8878, 0.2007, 0.8773], ["O", 0.5804, 0.8111, 0.7281], ["O", 0.3442, 0.5809, 0.5843], ["O", 0.8429, 0.6579, 0.7704], ["Hf", 0.672, 0.6628, 0.75], ["O", 0.1919, 0.2936, 0.8062], ["O", 0.7772, 0.1621, 0.7836], ["O", 0.5738, 0.0296, 0.8007], ["Ga", 0.9043, 0.6879, 0.8706], ["O", 0.4249, 0.557, 0.9169], ["Ga", 0.4209, 0.8509, 0.7375], ["O", 0.951, 0.3877, 0.7547], ["Ga", 0.416, 0.9419, 0.9275], ["Ga", 0.4391, 0.9977, 0.584], ["O", 0.134, 0.1208, 0.4648], ["Ga", 0.6916, 0.8042, 0.9117], ["O", 0.7746, 0.6844, 0.6948], ["O", 0.3718, 0.3781, 0.9779], ["O", 0.3886, 0.8485, 0.5721], ["Ga", 0.937, 0.357, 0.6943], ["O", 0.7739, 0.7548, 0.5065], ["Ga", 0.6844, 0.2741, 0.652], ["O", 0.0411, 0.6367, 0.8916], ["O", 0.8133, 0.9065, 0.7417], ["O", 0.513, 0.0632, 0.9314], ["O", 0.5444, 0.7052, 0.5532], ["O", 0.9829, 0.1046, 0.7367], ["O", 0.2585, 0.5103, 0.8482], ["O", 0.9638, 0.0815, 0.9017], ["O", 0.6237, 0.6087, 0.4711], ["O", 0.5243, 0.2602, 0.6637], ["O", 0.4217, 0.0144, 0.7244], ["O", 0.6349, 0.5201, 0.7907], ["Ga", 0.1929, 0.5533, 0.6015], ["O", 0.1307, 0.7214, 0.4802], ["Ga", 0.9274, 0.1062, 0.7883], ["Ga", 0.3667, 0.2177, 0.5529], ["Ga", 0.1081, 0.1276, 0.9263], ["O", 0.9582, 0.7455, 0.6484], ["O", 0.9138, 0.9766, 0.6599], ["Ga", 0.6619, 0.1454, 0.8227], ["Ga", 0.1441, 0.3538, 0.5433], ["O", 0.8802, 0.3523, 0.8806], ["O", 0.4149, 0.4187, 0.7902], ["O", 0.7743, 0.0105, 0.9451], ["O", 0.6125, 0.4599, 0.8806], ["Ga", 0.9626, 0.5476, 0.7685], ["O", 0.7375, 0.5073, 0.945], ["Ga", 0.3593, 0.5351, 0.5262], ["Ga", 0.9411, 0.9917, 0.5463], ["O", 0.8824, 0.3706, 0.9813], ["O", 0.5798, 0.6097, 0.9859], ["O", 0.6503, 0.4128, 0.6292], ["Ga", 0.0419, 0.9067, 0.8457], ["Ga", 0.151, 0.2854, 0.6479], ["Ga", 0.6368, 0.0261, 0.6333], ["O", 0.4729, 0.0413, 0.6393], ["Hf", 0.3792, 0.1497, 0.6775], ["O", 0.201, 0.6846, 0.7971], ["O", 0.5733, 0.2728, 0.8378], ["O", 0.8007, 0.3518, 0.4835], ["O", 0.3516, 0.5011, 0.6763], ["Ga", 0.5232, 0.3239, 0.8899], ["O", 0.0221, 0.0739, 0.5902], ["Ga", 0.9248, 0.9398, 0.9285], ["Ga", 0.831, 0.8318, 0.63], ["O", 0.0623, 0.8837, 0.901], ["Ga", 0.5648, 0.3749, 0.7922], ["O", 0.4156, 0.6708, 0.7438], ["O", 0.7779, 0.2889, 0.6988], ["Ga", 0.6837, 0.917, 0.7099], ["Ga", 0.0377, 0.3474, 0.8047], ["Ga", 0.3177, 0.9576, 0.831], ["Ga", 0.1638, 0.8135, 0.7664], ["Ga", 0.5805, 0.5544, 0.9332], ["Hf", 0.6413, 0.054, 0.5247], ["Ga", 0.9292, 0.6336, 0.6862], ["O", 0.4098, 0.8933, 0.8713], ["O", 0.9772, 0.2125, 0.8267], ["O", 0.9551, 0.5333, 0.5036], ["O", 0.2066, 0.113, 0.8826], ["O", 0.7921, 0.5843, 0.8585], ["O", 0.4611, 0.7909, 0.9419], ["O", 0.6078, 0.6805, 0.8953], ["Ga", 0.4495, 0.6213, 0.6889], ["Ga", 0.169, 0.0351, 0.611], ["Ga", 0.7066, 0.1864, 0.7336], ["O", 0.25, 0.7188, 0.8852], ["O", 0.4114, 0.8702, 0.7943], ["Ga", 0.1375, 0.6121, 0.8466], ["O", 0.172, 0.9212, 0.8119], ["Ga", 0.4094, 0.7057, 0.8922], ["O", 0.0445, 0.6043, 0.7234], ["O", 0.363, 0.3212, 0.8821], ["O", 0.0907, 0.039, 0.9729], ["Ga", 0.6991, 0.7135, 0.5517], ["O", 0.3638, 0.8677, 0.4693], ["O", 0.4583, 0.6479, 0.8378], ["O", 0.7491, 0.1469, 0.625], ["O", 0.6409, 0.9164, 0.8747], ["O", 0.4576, 0.447, 0.4964], ["O", 0.5974, 0.5619, 0.7052], ["O", 0.0224, 0.9447, 0.5029], ["O", 0.6078, 0.9658, 0.5809], ["O", 0.201, 0.4942, 0.9435], ["O", 0.4885, 0.122, 0.5467], ["O", 0.737, 0.1386, 0.8727], ["O", 0.5682, 0.2987, 0.9429], ["Ga", 0.4434, 0.7062, 0.6005], ["O", 0.75, 0.6885, 0.6052], ["O", 0.8467, 0.8097, 0.9006], ["O", 0.5552, 0.9194, 0.4974], ["Ga", 0.5537, 0.8803, 0.8264], ["O", 0.3955, 0.7535, 0.6561], ["O", 0.8676, 0.4917, 0.6692], ["Ga", 0.7761, 0.455, 0.8931], ["O", 0.9062, 0.8733, 0.9821], ["O", 0.6429, 0.1605, 0.4772], ["O", 0.0313, 0.5055, 0.8173], ["Ga", 0.8925, 0.8177, 0.7816], ["O", 0.4136, 0.3499, 0.5785], ["O", 0.2376, 0.4867, 0.752], ["O", 0.0936, 0.654, 0.5729], ["O", 0.1745, 0.6323, 0.6541], ["O", 0.6576, 0.0696, 0.6998], ["Ga", 0.086, 0.6111, 0.5149], ["O", 0.0713, 0.2666, 0.9484], ["O", 0.5286, 0.5926, 0.6322], ["O", 0.294, 0.0834, 0.5801], ["O", 0.9207, 0.9659, 0.8151], ["O", 0.2551, 0.2627, 0.5159], ["Ga", 0.4521, 0.1137, 0.769], ["O", 0.2578, 0.8312, 0.7198]]}, "definitions": "The barrier for holes is the channel's valence edge less the insulator's, and that for electrons is the insulator's conduction edge less the channel's. By our own rule, the glass's valence edge passes over one filled level for every 20 anions, which in oxides usually puts it 0.2 to 0.7 eV under the highest, and with nitrogen can put it further. Its conduction edge passes over up to as many empty levels that are spread over fewer than ten atoms.", "notes_on_the_results": {"caveats": ["The channel has next to no gap in this calculation, and any that the real one has would lower the barrier for electrons."]}, "run_times": ["r²SCAN and HSE06 on the channel's crystal in our DFT code (8 atoms): 55 s on 16 vCPUs (Intel Xeon).", "melt, quench and vibrations of the glass with PET-MAD, 6 runs (120 atoms): 2,593 to 2,874 s each on 4 vCPUs (AMD EPYC).", "r²SCAN relaxation of the glass in our DFT code, 6 runs (120 atoms): 208 to 909 s each on 16 vCPUs (AMD EPYC, Intel Xeon).", "levels of the glass in our DFT code, once with HSE06 and twice with dielectric-dependent PBE0, 6 runs (120 atoms): 415 to 1,217 s each on 16 vCPUs (AMD EPYC, Intel Xeon).", "melt and quench of the insulator on the channel with PET-MAD, 10 runs (257 atoms): 720 to 2,070 s each on 16 vCPUs (AMD EPYC, Intel Xeon).", "r²SCAN relaxation of the stack in our DFT code, 10 runs (257 atoms): 458 to 1,048 s each on 16 vCPUs (AMD EPYC, Intel Xeon)."]}